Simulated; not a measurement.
{"formula": "Y6AgAl5", "space_group": "Cmmm", "property": "orbital make-up of the electronic states", "method": {"name": "r²SCAN, with Löwdin's projections of the states", "program": "our DFT code", "known_error": "In our tests on 61 crystals, our DFT code and VASP agreed within 0.05 eV on a centre and 1 point on a share nine times in ten, but another choice of orbitals often changes a share by 10 to 60% of itself, and typically moves a centre by 0.1 eV, or by 0.3 for an early metal's d and 0.7 for a metal's p."}, "notes": ["Our DFT code projects the states on free atoms' orbitals, made orthogonal by Löwdin's method, and our own script averages over energy, so counts and shares are approximate.", "A shell's centre is the mean energy of the middle 80% of its filled states, over all its element's atoms, and its marks are the means around their 10% and 90% points. Its count includes its share of the bonds, so a formally empty shell has one too.", "Energies are from the Fermi level, and states are counted down to −12 eV, or −17 for Y 4d and Al 3p. A shell may have gaps between its marks, so its centre is a mean and needn't be a level. Weight in a distant band can pull a mark far out, and the centre too.", "Densities of states are of both spins, and are converged to about 5%, except beside narrow peaks and in dips. Those at the Fermi level are averaged over about 0.1 eV, so beside a steep edge they take in its tail.", "The rest of the states lies in shells that aren't named, such as most elements' outer s, or in no orbital, as between the atoms. Most metals' empty p shells aren't projected on, so their neighbours' counts and shares take in part of that weight.", "The d shell of Y is wide enough to take in part of the neighbours' states, so its weight in the filled states and at the Fermi level can be too high."], "values": {"filled_shells": {"Y 4d": {"electrons_per_atom": 2.2, "centre_eV": -1.98, "lower_mark_eV": -5.1, "upper_mark_eV": -0.3}, "Ag 4d": {"electrons_per_atom": 9.7, "centre_eV": -5.03, "lower_mark_eV": -5.3, "upper_mark_eV": -4.5}, "Al 3p": {"electrons_per_atom": 2.3, "centre_eV": -2.04, "lower_mark_eV": -4.7, "upper_mark_eV": -0.6}}, "states_at_the_fermi_level_per_eV_per_atom": 0.45, "mean_states_per_eV_per_atom_in_ranges_from_the_fermi_level": {"−1.5 to 0 eV": 0.58, "−0.3 to 0 eV": 0.56, "0 to 0.3 eV": 0.44, "0 to 1.5 eV": 0.83}, "shares_at_the_fermi_level_percent": {"Y 4d": 69, "Al 3p": 20, "Ag 4d": 2, "the rest": 9}, "states_at_the_fermi_level_per_eV_per_atom_of_its_element": {"Y 4d": 0.62, "Ag 4d": 0.11, "Al 3p": 0.22}}, "structure": {"cell": {"a": 5.111, "b": 15.338, "c": 7.238}, "sites": [["Y", "4k", 0, 0, 0.2498], ["Y", "8n", 0, 0.3337, 0.2496], ["Ag", "2b", 0.5, 0, 0], ["Al", "2c", 0.5, 0, 0.5], ["Al", "4i", 0, 0.1647, 0], ["Al", "4j", 0, 0.1669, 0.5]], "relaxed_in": "r²SCAN", "starting_structure": "a calculated one from the Alexandria database"}, "ground_state": {"method": "r²SCAN", "program": "our DFT code", "energy_above_hull_meV_per_atom": 32, "magnetic_order": "none"}, "notes_on_the_results": {"notes": ["Within 1.5 eV of the Fermi level the density of states, per eV and atom and averaged over about 0.1 eV, is highest (1.28) at +1.40 eV. Within 1.5 eV of the Fermi level it is lowest (0.39) at +0.40 eV."]}, "run_times": {"this_property": ["Our DFT code, r²SCAN single point with density of states (12 atoms, 320 k-points, 1,764-point k-mesh for the density of states): 38 s on 16 vCPUs (AMD EPYC)."]}}